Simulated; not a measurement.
{"formula": "C4H6N8O8", "space_group": "P2_1", "property": "spin–orbit splittings at the band edges", "method": {"name": "r²SCAN with spin–orbit coupling", "program": "dft", "known_error": "In our tests on 11 semiconductors with no atom heavier than tellurium, r²SCAN's split-off energies were typically 5% under the measured ones (in Carrier and Wei, arXiv:cond-mat/0403409), while its gaps are usually too narrow, and its spin splittings have had only one test against measurement (Sakano et al., arXiv:1205.3005)."}, "notes": ["The bands, and so the gap, were made self-consistent with spin–orbit coupling, with no atom moved.", "Coordinates of k are in the reciprocal axes of the conventional cell.", "The remaining notes are on the crystal's structure and ground state.", "In a crystal of molecules, the gap in r²SCAN+rVV10 was typically 35 to 45% narrower than by G₀W₀ in our tests."], "structure": {"cell": {"a": 8.512, "b": 6.987, "c": 8.381, "beta": 103.17}, "sites": [["C", "2a", 0.0286, 0, 0.2761], ["C", "2a", 0.1724, 0.2393, 0.7752], ["C", "2a", 0.2488, 0.421, 0.8664], ["C", "2a", 0.3815, 0.3391, 0.6444], ["H", "2a", 0.0569, 0.0931, 0.3833], ["H", "2a", 0.1308, 0.9942, 0.2181], ["H", "2a", 0.1589, 0.1217, 0.856], ["H", "2a", 0.2984, 0.4008, 0.9969], ["H", "2a", 0.3313, 0.4087, 0.5278], ["H", "2a", 0.5042, 0.2913, 0.6498], ["O", "2a", 0.0261, 0.2708, 0.0633], ["O", "2a", 0.0631, 0.5138, 0.3818], ["O", "2a", 0.2087, 0.6871, 0.086], ["O", "2a", 0.2349, 0.7509, 0.4387], ["O", "2a", 0.2842, 0.8847, 0.7734], ["O", "2a", 0.3802, 0.072, 0.2111], ["O", "2a", 0.4788, 0.9761, 0.6631], ["O", "2a", 0.4933, 0.1339, 0.0079], ["N", "2a", 0.0179, 0.3091, 0.6821], ["N", "2a", 0.1015, 0.6832, 0.3817], ["N", "2a", 0.1001, 0.6775, 0.9631], ["N", "2a", 0.1179, 0.5583, 0.8403], ["N", "2a", 0.2783, 0.1807, 0.6702], ["N", "2a", 0.3547, 0.0013, 0.7078], ["N", "2a", 0.3743, 0.4671, 0.781], ["N", "2a", 0.4907, 0.0612, 0.1406]], "relaxed_in": "r²SCAN+rVV10", "starting_structure": "a measured one from the Crystallography Open Database"}, "values": {"r²SCAN_gap_without_the_coupling_eV": 4.05, "r²SCAN_gap_with_the_coupling_eV": 4.05, "valence_top_at": "zone-boundary point k = (0.5, 0, 0)", "conduction_bottom_at": "near k = (0.5, 0.25, 0)", "valence_spin_splitting_meV": 0, "valence_spin_splitting_coefficient_α_eV_Å": "under 0.05", "conduction_spin_splitting_meV": 0}, "ground_state": {"method": "r²SCAN+rVV10", "program": "dft", "energy_above_hull_meV_per_atom": 721, "magnetic_order": "none"}, "notes_on_the_results": {"notes": ["Without the coupling, neither edge is a threefold level that lies clear of the other bands, so no split-off energy is given.", "Spins at the valence edge: the band's two branches lie within 1 meV of each other. Near the zone-boundary point k = (0.5, 0, 0) they have no splitting that is linear in k, or one with a coefficient under 0.05 eV Å.", "Spins at the conduction edge: the band's two branches lie within 1 meV of each other. The edge is a valley away from the k-points at which time reversal makes them meet, so it has no linear coefficient.", "The remaining notes are on the crystal's structure and ground state.", "Its volume ends 8% smaller and its cell's c ends 7% shorter than in the measured structure from which it began. The calculation leaves out thermal and zero-point expansion."]}, "run_times": {"this_property": ["r²SCAN single point, 2 runs (52 atoms): 6 s (24 k-points) and 28 s (90 k-points) on 16 vCPUs.", "r²SCAN single point with band energies, 2 runs (52 atoms, 24 k-points): 13 s (bands at 33 k-points) and 56 s (bands at 77 k-points) on 16 vCPUs.", "r²SCAN+SOC single point with band energies (52 atoms, 24 k-points, with a search for the band edges over many further k-points): 7.6 min on 16 vCPUs (Intel Xeon).", "Together these used 2.5 vCPU-hours."]}}